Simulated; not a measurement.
{"formula": "Co2PaO6", "space_group": "P-31m", "property": "refractive index and optical absorption", "method": {"name": "r²SCAN+U by independent particles, moved to HSE06's gap, without excitons, local fields, phonons or spin–orbit coupling", "program": "dft"}, "notes": ["HSE06 can hold up moments and open a false gap in a compound that is really a metal, as many with one d electron or a mixed valence are.", "The remaining notes are on the crystal's structure and ground state.", "Few compounds of Pa have been made, so a missing competing phase is likelier than usual.", "r²SCAN+U can choose the wrong magnetic order, or give one to a crystal that really has none."], "caution": "Some of these results are doubtful; see the notes after them.", "values": {"refractive_index_at_589_nm": null, "onset_of_direct_absorption_at_1_per_μm_eV": null}, "structure": {"cell": {"a": 4.839, "c": 4.751}, "sites": [["Co", "2c", "1/3", "2/3", 0], ["Pa", "1b", 0, 0, 0.5], ["O", "6k", 0.3595, 0, 0.2195]], "relaxed_in": "r²SCAN+U (U = 2.3 eV on Co)", "starting_structure": "a calculated one from the Alexandria database"}, "ground_state": {"method": "r²SCAN+U", "program": "dft", "energy_above_hull_meV_per_atom": 107, "magnetic_order": "antiferromagnetic", "kind_of_order_is_decided_in_this_method": false}, "notes_on_the_results": {"notes": ["The unshifted direct gap is under 0.15 eV. The dipoles grow as one over that gap, and a shift doesn't shrink them, so the absorption near the edge can be far too high. So none of the figures in these notes is given as a value.", "Optical spectrum by independent particles, in the DFT code with r²SCAN+U, without excitons, local fields, phonons or spin–orbit coupling. Every transition is moved up by 2.11 eV, which makes the least direct gap 2.25 eV, as in HSE06. The band gap in HSE06 is 2.22 eV, and without phonons nothing is absorbed between the two.", "The transition across r²SCAN+U's least direct gap is weak: its Kane energy 2|p|²/m is 0.03 eV, as a mean over polarisations (0.04 across c and 0.00 along c). No transition at that point up to 3.0 eV higher has a mean Kane energy of 1 eV. But absorption is strong just above that gap, from transitions at other k-points, so this one doesn't describe the edge, which is given no Kane energy.", "Averaged over polarisations, absorption reaches 1 per μm (10⁴ cm⁻¹) at 2.25 eV, which is 0.03 eV above the band gap of 2.22 eV, and 10 per μm at 2.26 eV. At 589 nm (2.10 eV) there is none.", "The polarisations' onsets lie close together: their spread, from where one reaches 1 per μm to where all do, is 0.05 eV.", "Up to 9 eV, the mean ε₂, smoothed by 0.1 eV, has peaks of 16 at 2.6 eV and 11 at 6.3 eV.", "With the ions held, the mean permittivity is 7.69 in the static limit, for a long-wave index of 2.77 and a birefringence of 0.118. At 589 nm the mean refractive index is 3.64 (3.78 across c and 3.34 along c), with a birefringence of 0.674. The mean index rises by 1.7227 from 656 to 486 nm, for an Abbe number of 1.5, which doesn't count, since the crystal absorbs at or near those wavelengths.", "Sunlight (AM1.5G) offers 10.3 mA/cm² above the band gap of 2.22 eV, of which a film 500 nm thick on a mirror, with no reflection at its front, absorbs 9.8. With only the radiative loss of a perfect absorber with that gap, the film's efficiency would be 17.3%.", "The shift exceeds the gap that it corrects, so the strength of the absorption near the edge is uncertain. In a magnet one shift for all transitions is crude, and those within an ion's own shell, which colour many such crystals, are missing. Its magnetic order, with its orbitals, has less symmetry than the given structure, and so adds to any difference between polarisations. Domains, or warmth, would average that part out. With Pa, spin–orbit coupling could lower the edge by anything from almost nothing to about 1.2 eV, and no value from this spectrum is corrected for that. If p, d or f levels of Pa form a band edge, spin–orbit coupling mixes them, which can brighten a weak or forbidden transition, though not one that parity forbids. r²SCAN+U misplaces the f levels of Pa, so the transitions from or to them are unreliable.", "The order of its spins splits polarisations that the given structure makes alike, so the spread of the onsets is unsure, and the birefringence may owe something to that order.", "The remaining notes are on the crystal's structure and ground state.", "The magnetic order is undecided, since the lowest states are too close to rank with confidence.", "In its magnetic order, a distortion strains the crystal by up to 0.7% and shifts atoms by up to 0.03 Å, which is averaged out in the structure that is given.", "The ground state's band edges weren't searched for again with spin–orbit coupling, so its gap with that may be too wide.", "Where a spin is spread over several atoms, as here, the gap in r²SCAN+U was mostly from a tenth to nearly all of HSE06's in our tests."], "on_the_method": {"known_error": "Our tests don't cover a spectrum that fails its checks."}}, "run_times": {"this_property": ["HSE06 single point with band energies, 2 runs (36 atoms, 3×3×3 k-mesh, bands at 8 k-points, spin-polarised): 14 to 21 min each on 32 vCPUs (Intel Xeon).", "PBEsol+U single point, 6 runs (36 atoms, 8 k-points, spin-polarised): 51 to 89 s each on 4 vCPUs (Intel Xeon), summing to 5.9 min.", "PBEsol+U search for the lowest filling of the orbitals (36 atoms, 8 k-points, spin-polarised, light settings): 4.0 min on 16 vCPUs (AMD EPYC).", "r²SCAN+U single point with independent-particle optics (36 atoms, 384 k-points, 179 empty bands, k·p interpolation between the k-points, spin-polarised): 82 min on 32 vCPUs (Intel Xeon).", "r²SCAN+U single point with independent-particle optics (36 atoms, 384 k-points, 1 k-point for the optics, 129 empty bands, spin-polarised): 5.9 min on 16 vCPUs (AMD EPYC).", "Together these used 66 vCPU-hours."]}}